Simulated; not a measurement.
{"film": "amorphous Ga–Zn oxide (Ga:Zn = 1:2)", "defect": "one added H", "method": "Plane-wave PAW DFT in VASP 6.6.1, with the potentials In_d, Ga_d_GW, Zn, O and H, at 450 eV, in a periodic amorphous cell of about 72 metal atoms, made self-consistent at the one k-point (¼, ¼, ¼). Each run begins with a rough one in PBEsol, which in a charged cell gives a BRMIX warning, as it starts from neutral atoms. Every run is a single point at a structure that r²SCAN relaxed in our DFT code, in a cell that a learned potential had quenched. A defect's structure is a minimum from a search about one site. It needn't be the lowest there, nor its charge the stable one. The cell has one defect for about 100 O, and a uniform background cancels any charge. Its O are matched to the perfect film's by the least movement, which also names any vacant site, and a distance from the defect is from the nearest of that site and its H. r²SCAN and LAK are meta-GGAs, and HSE06 is a screened hybrid. A hyperfine coupling, as ESR or ENDOR sees it, is between the cell's one unpaired electron and a nucleus, with the atoms at rest, scalar relativity and no spin–orbit coupling. It has an isotropic (Fermi contact) part and a dipolar one, and its principal values include both. The core's polarisation is included for O, and left out for the metals. The nuclear g-factors are 5.586 for ¹H, −0.758 for ¹⁷O, 1.231 for ¹¹⁵In, 1.344 for ⁶⁹Ga and 0.350 for ⁶⁷Zn, from PySCF's table. An atom's spin is that within its own sphere, so the atoms' spins add up to less than one, and H's small sphere holds only about 37% of a neutral H atom's. The spread is the share of the atoms over which the spin lies, by the participation ratio of their spins' sizes. The pattern's standard deviation is that in field of all the ESR lines together, resolved splittings included, from the couplings of all the cell's In, Ga and H, taken as those isotopes, over all directions, at a g of 2 and in a much greater field. It isn't one line's width, and where one nucleus gives most of it, ESR may see separate lines. In, Ga and Zn count as bonded to O within 2.65, 2.35 and 2.5 Å, and to H within 2.45, 2.2 and 2.25, and H to O within 1.3.", "film's_making": "The film is modelled by 7 cubic, periodic and stoichiometric cells of 156 atoms, with no surface and no hydrogen of their own. A learned potential cooled each from a melt, at 30 K/ps from 1,900 to 700 K, at no pressure. Most compositions were cooled more slowly, but those like this one then tend to crystallise. 1 more of this film's cells was dropped for beginning to crystallise. r²SCAN relaxed the cells to zero pressure, though a cube keeps a shear stress of about 1 GPa, and aged them: it put a vacancy (neutral, and +2) or a proton at each O, or a hydride beside each metal atom, relaxed, undid that and relaxed again, and kept any form that was over 0.04 eV lower with no O–O or metal–metal bond. A wider search can still find lower ones. A sputtered or ALD film isn't made so, and its structure may differ.", "known_errors": "Such a form is almost never the stable one, and many sites have none. In eight small radicals in r²SCAN, each element's largest principal values were on average within 3% of those of PySCF with all electrons. In another, whose spin lies in a p orbital of O, r²SCAN's isotropic part there was 50% too large, and HSE06's 4%. At a Zn with spin in its d shell, the core's term that is left out can exceed the isotropic coupling. In six defects' cells in r²SCAN, four k-points moved the largest isotropic coupling by at most 3%, though in three the gap closed, so a larger cell, which wasn't tried, might not hold the electron so. LAK's and HSE06's values are at r²SCAN's structure, and would differ at their own. No second code has repeated a film.", "lab_check": "Against the largest principal values at ten nuclei, of interstitial Zn in ZnSe, H in CaF₂, muonium in MgO and the radicals ZnH, GaO and InO, HSE06's median miss was 5%, with eight within 30%, which passes our bars of 15% and three quarters. r²SCAN's was 5%, and LAK's 6%. But the only Ga and In among them, in GaO and InO, were 46 and 68% too small in HSE06, 30 and 44% in r²SCAN, and 10 and 12% in LAK. We found no measured coupling of a vacancy, or in a film.", "series": "Hyperfine couplings: added H atoms in amorphous Ga–Zn oxide (Ga:Zn = 1:2)", "cell": {"name": "cell 1, site 108", "atoms_with_no_defect": "Ga24 Zn48 O84", "side_Å": 12.56, "film's_density_g/cm³": 5.14}, "charge": "0", "hydrogen_is": "H on metal", "about_this_form": ["This form is a minimum in r²SCAN, but not in HSE06. Relaxing it in HSE06 in our DFT code led to another structure, with a move of 0.5 Å and a formation energy about 0.1 eV lower. All values here, HSE06's included, are at r²SCAN's structure."], "electrons": "one fewer than O²⁻, OH⁻, H⁻ and H₂ need, as with a neutral H atom or a hole on O", "energy_over_the_mean_of_the_two_neighbouring_charges'_forms_(at_−1,_the_one_that_was_searched_as_H⁻_on_metal)_in_HSE06_in_dft,_which_is_positive_if_this_form_is_never_the_stable_one_eV": 2.26, "spin's_spread": {"r²SCAN": 0.037, "LAK": 0.037, "HSE06": 0.032}, "atom_with_the_most_spin_in_its_sphere": {"r²SCAN": "H 156", "LAK": "H 156", "HSE06": "H 156"}, "nuclei,_which_are_any_H_and_the_atoms_with_the_most_spin_or_contact_density": [{"nucleus": "¹H of atom 156", "neighbours_(and_how_many_O_each_metal_has)": "Zn at 1.72 Å (5 O), Ga at 1.95 Å (4 O); nearest O at 2.28 and 2.29 Å", "spin_in_s,_p_and_d": {"r²SCAN": "0.224 0.001 0.000", "LAK": "0.223 0.001 0.000", "HSE06": "0.247 0.000 0.000"}, "isotropic_coupling_MHz": {"HSE06": 944}, "principal_values_MHz": {"HSE06": [941, 944, 947]}}, {"nucleus": "¹⁷O of atom 108", "neighbours_(and_how_many_O_each_metal_has)": "Ga at 1.93 Å (4 O), Zn at 1.98 Å (4 O), Zn at 2.12 Å (5 O), Ga at 2.18 Å (5 O); H at 2.29 Å", "from_the_defect_Å": 2.29, "in_the_perfect_film": "Ga at 1.81 Å (4 O), Zn at 1.93 Å (4 O), Zn at 1.94 Å (5 O)", "moved_from_there_Å": 0.48, "spin_in_s,_p_and_d": {"r²SCAN": "0.006 0.178 0.000", "LAK": "0.006 0.189 0.000", "HSE06": "0.007 0.189 0.000"}, "isotropic_coupling_MHz": {"HSE06": -42}, "principal_values_MHz": {"HSE06": [-6, -6, -115]}}, {"nucleus": "¹⁷O of atom 84", "neighbours_(and_how_many_O_each_metal_has)": "Ga at 1.83 Å (4 O), Ga at 1.94 Å (5 O), Zn at 2.05 Å (5 O); H at 2.29 Å", "from_the_defect_Å": 2.29, "in_the_perfect_film": "Ga at 1.82 Å (4 O), Ga at 1.91 Å (5 O), Zn at 1.94 Å (5 O)", "moved_from_there_Å": 0.09, "spin_in_s,_p_and_d": {"r²SCAN": "0.004 0.105 0.000", "LAK": "0.004 0.109 0.000", "HSE06": "0.004 0.104 0.000"}, "isotropic_coupling_MHz": {"HSE06": -28.4}, "principal_values_MHz": {"HSE06": [-7.9, -8.0, -69.2]}}, {"nucleus": "⁶⁷Zn of atom 24", "neighbours": "O at 1.98, 2.03, 2.05, 2.12 and 2.27 Å; H at 1.72 Å; nearest metal Zn at 2.73 Å", "from_the_defect_Å": 1.72, "in_the_perfect_film": "O at 1.94, 1.94, 1.99, 2.03 and 2.45 Å; nearest metal Zn at 2.69 Å", "moved_from_there_Å": 0.17, "spin_in_s,_p_and_d": {"r²SCAN": "-0.008 -0.001 0.071", "LAK": "-0.009 -0.004 0.076", "HSE06": "-0.007 0.001 0.059"}, "isotropic_coupling_MHz": {"HSE06": -34.5}, "principal_values_MHz": {"HSE06": [-19.1, -37.3, -47.2]}}, {"nucleus": "⁶⁹Ga of atom 11", "neighbours": "O at 1.82, 1.83, 1.87 and 1.90 Å; nearest metal Zn at 3.03 Å", "from_the_defect_Å": 4.18, "in_the_perfect_film": "O at 1.82, 1.83, 1.87 and 1.92 Å; nearest metal Zn at 3.00 Å", "moved_from_there_Å": 0.08, "spin_in_s,_p_and_d": {"r²SCAN": "0.001 0.004 0.002", "LAK": "0.001 0.004 0.002", "HSE06": "0.001 0.004 0.002"}, "isotropic_coupling_MHz": {"HSE06": 18.7}, "principal_values_MHz": {"HSE06": [14.9, 15.2, 26.0]}}, {"nucleus": "⁶⁹Ga of atom 23", "neighbours": "O at 1.83, 1.86, 1.86 and 1.90 Å; nearest metal Ga at 3.00 Å", "from_the_defect_Å": 2.71, "in_the_perfect_film": "O at 1.82, 1.87, 1.87 and 1.89 Å; nearest metal Ga at 2.99 Å", "moved_from_there_Å": 0.02, "spin_in_s,_p_and_d": {"r²SCAN": "-0.001 -0.002 0.000", "LAK": "-0.002 -0.002 0.000", "HSE06": "-0.001 -0.002 0.000"}, "isotropic_coupling_MHz": {"HSE06": -24.6}, "principal_values_MHz": {"HSE06": [-23.8, -24.8, -25.4]}}, {"nucleus": "⁶⁷Zn of atom 52", "neighbours": "O at 1.91, 1.98, 2.00 and 2.04 Å; nearest metal Zn at 2.73 Å", "from_the_defect_Å": 3.41, "in_the_perfect_film": "O at 1.91, 1.93, 2.02 and 2.04 Å; nearest metal Zn at 2.69 Å", "moved_from_there_Å": 0.14, "spin_in_s,_p_and_d": {"r²SCAN": "-0.001 -0.001 0.004", "LAK": "-0.002 -0.001 0.005", "HSE06": "-0.001 -0.001 0.003"}, "isotropic_coupling_MHz": {"HSE06": -5.5}, "principal_values_MHz": {"HSE06": [-4.8, -5.6, -6.2]}}, {"nucleus": "⁶⁹Ga of atom 6", "neighbours": "O at 1.85, 1.93, 1.97 and 1.99 Å; H at 1.95 Å; nearest metal Zn at 2.90 Å", "from_the_defect_Å": 1.95, "in_the_perfect_film": "O at 1.81, 1.84, 1.92 and 1.94 Å; nearest metal Zn at 3.01 Å", "moved_from_there_Å": 0.13, "spin_in_s,_p_and_d": {"r²SCAN": "-0.006 -0.003 0.012", "LAK": "-0.006 -0.005 0.011", "HSE06": "-0.008 -0.004 0.013"}, "isotropic_coupling_MHz": {"HSE06": -144}, "principal_values_MHz": {"HSE06": [-131, -148, -152]}}], "ESR_pattern's_standard_deviation_mT": {"whole": {"r²SCAN": 16.3, "LAK": 16.2, "HSE06": 17.9}, "without_the_nucleus_that_adds_most": {"r²SCAN": 4.6, "LAK": 4.9, "HSE06": 6.0}}, "run_times": ["r²SCAN single point with spin, and hyperfine couplings, in VASP (157 atoms): 1,193 s on 16 vCPUs (Intel Xeon).", "LAK single point with spin, and hyperfine couplings, in VASP (157 atoms): 1,326 s on 16 vCPUs (Intel Xeon).", "HSE06 single point with spin, and hyperfine couplings, in VASP (157 atoms): 3,806 s on 32 vCPUs (Intel Xeon)."]}